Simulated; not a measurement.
{"formula": "C16H8S4Se4", "space_group": "P-1", "property": "spin–orbit splittings at the band edges", "method": {"name": "r²SCAN with spin–orbit coupling", "program": "dft", "known_error": "In our tests on 11 semiconductors with no atom heavier than tellurium, r²SCAN's split-off energies were typically 5% under the measured ones (in Carrier and Wei, arXiv:cond-mat/0403409), while its gaps are usually too narrow, and its spin splittings have had only one test against measurement (Sakano et al., arXiv:1205.3005)."}, "notes": ["The bands, and so the gap, were made self-consistent with spin–orbit coupling, with no atom moved.", "The crystal has an inversion, which with time reversal keeps every level twofold, so no band's spins are split.", "Coordinates of k are in the reciprocal axes of the conventional cell.", "The remaining notes are on the crystal's structure and ground state.", "In a crystal of molecules, the gap in r²SCAN+rVV10 was typically 35 to 45% narrower than by G₀W₀ in our tests."], "values": {"r²SCAN_gap_without_the_coupling_eV": 2.71, "r²SCAN_gap_with_the_coupling_eV": 2.71, "valence_top_at": "near k = (0.25, 0.5, −0.17)", "conduction_bottom_at": "zone-boundary point k = (0.5, 0, −0.5)", "valence_spin_splitting_meV": 0, "valence_spin_splitting_coefficient_α_eV_Å": 0, "conduction_spin_splitting_meV": 0, "conduction_spin_splitting_coefficient_α_eV_Å": 0}, "structure": {"cell": {"a": 6.21, "b": 7.888, "c": 9.637, "alpha": 97.35, "beta": 93.7, "gamma": 91.36}, "sites": [["C", "2i", 0.0329, 0.283, 0.0586], ["C", "2i", 0.0332, 0.2142, 0.9158], ["C", "2i", 0.1603, 0.7687, 0.1578], ["C", "2i", 0.1611, 0.648, 0.9078], ["C", "2i", 0.2483, 0.2087, 0.3975], ["C", "2i", 0.3421, 0.0586, 0.3501], ["C", "2i", 0.3723, 0.3547, 0.3758], ["C", "2i", 0.4404, 0.6861, 0.6875], ["H", "2i", 0.0932, 0.213, 0.4427], ["H", "2i", 0.1696, 0.2824, 0.1339], ["H", "2i", 0.1699, 0.1535, 0.8688], ["H", "2i", 0.324, 0.4853, 0.4018], ["Se", "2i", 0.2266, 0.5292, 0.7322], ["Se", "2i", 0.2313, 0.8329, 0.3529], ["S", "2i", 0.343, 0.6663, 0.0521], ["S", "2i", 0.413, 0.9042, 0.7169]], "relaxed_in": "r²SCAN+rVV10", "starting_structure": "a measured one from the Crystallography Open Database"}, "ground_state": {"method": "r²SCAN+rVV10", "program": "dft", "energy_above_hull_meV_per_atom": 318, "magnetic_order": "none"}, "notes_on_the_results": {"notes": ["Without the coupling, neither edge is a threefold level that lies clear of the other bands, so no split-off energy is given."]}, "run_times": {"this_property": ["r²SCAN single point, 2 runs (32 atoms): 8 s (24 k-points) and 12 s (90 k-points) on 16 vCPUs (AMD EPYC).", "r²SCAN single point with band energies, 3 runs (32 atoms, 24 k-points): from 10 s (bands at 37 k-points) to 18 s (bands at 93 k-points) on 16 vCPUs (AMD EPYC), summing to 41 s.", "r²SCAN+SOC single point with band energies (32 atoms, 24 k-points, with a search for the band edges over many further k-points): 22 s on 16 vCPUs (AMD EPYC).", "Together these used 22 vCPU-minutes."]}}